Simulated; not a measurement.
{"step": "SiH2I* → SiH2* + I*", "face": "PtSi(011)", "about": "Part of a network of reactions for the thermal atomic layer deposition of PtSi on itself. The slab was cut from the crystal at rev-vdW-DF2's lattice (a = 5.657, b = 3.626, c = 5.967 Å), and is 8.2 Å thick, with its lowest 50% of atoms held and Si outermost. In rev-vdW-DF2 it had the lowest surface energy of 37 endings of 9 low-index faces that aren't polar, each in its smallest cell, at chemical potentials midway between those of the film's equilibria with its two neighbouring solids. In rev-vdW-DF2's tests of this slab with Cl, CO and an adatom, a finer k-mesh than the energies' moved an energy of adsorption by up to 0.02 eV (1.4%), and more held layers by 0.11 eV (9.7%), where the percentages are of those energies' mean size.", "method": "Plane-wave PAW DFT in our DFT code. rev-vdW-DF2 made the structures and vibrations, from starts that learned potentials proposed, and r²SCAN+rVV10, optB88-vdW and RPBE are single points on those structures. optB88-vdW is close kin to rev-vdW-DF2, so their agreement shows little, and RPBE has no dispersion, so it binds large fragments too weakly. A star marks what is adsorbed. Each fragment is alone in its cell on a clean face, where a film that grows is crowded and rough. Energies are electronic, with no zero-point energy unless they say so. The slab is Pt48Si48, with its lowest 48 atoms held, in a cell of 1.58 nm² by 25 Å, with a dipole correction. Its k-mesh is 2×2 shifted for structures and 2×2 shifted for energies, which are extrapolated from a Gaussian smearing of 0.2 eV. Each energy had a search for lower electronic states. rev-vdW-DF2's also tested for a magnet, and the other methods have spin only where it found one. Wavenumbers are with the slab held still, so by the reduced mass the stretch of a bond to one of its atoms is too low, by up to about half where that atom is much the lighter. Reactants and products are each at their lowest found, and apart, from runs that aren't among those timed here. Atoms count as bonded within 1.22 times the sum of their covalent radii plus 0.1 Å, and hollows of different stacking aren't told apart.", "search": "The learned potential PET-MAD began 18 scans and 40 guesses with the bonds half made, and refined the lowest, which it also tried at 24 other places. Another learned potential climbed from 32 copies of the lowest tops. DFT tried 4 of the lowest paths, and a lower one may exist. Moves between sites and conformers are taken to be faster than the step. One calculator jumped between all these structures, which is the likely cause of any warning on its trajectory's energy.", "known_errors": ["Against 15 barriers of small molecules on Ru, Rh, Ir and NiAl, derived from measurements (three are those of functionals that match molecular beams, one of them RPBE), the mean absolute error was 0.41 eV (46% of the mean size) in rev-vdW-DF2, 0.50 (55%) in r²SCAN+rVV10, 0.35 (39%) in optB88-vdW and 0.16 (18%) in RPBE. On average rev-vdW-DF2 put the 7 from the gas 0.56 eV (77%) too low, the 5 splittings on the surface 0.29 eV (31%) too low and the 3 recombinations 0.28 eV (22%) too high. In rev-vdW-DF2, 29 differences between them of over 0.2 eV (0.87 on average) were 58% off, and 86% had the right sign. So rev-vdW-DF2 missed our pass mark (0.2 eV and 25%, with differences under 50% off and 85% right in sign). RPBE met it. Trends between faces are barely tested. No measured case had a halogen, a precursor or a large ligand, or was on Mo or a silicide.", "A random 162 steps were searched again on PET-MAD alone, about three times as hard and from another seed. In rev-vdW-DF2 its top was over 0.1 eV lower (about 14% of a typical barrier) in 24, and that much higher in 11. Only 10 of the lower ones were converged saddles that lead to the products, and those were at most 0.5 eV lower.", "As a test of the program alone, VASP made r²SCAN+rVV10 single points on the same structures for 1099 steps of smaller fragments without spin. Its barriers differed from our DFT code's by a mean 0.004 eV (0.6% of their mean size), and by at most 0.03."], "outcome": "The top is a saddle that was converged on DFT's forces, with a negative curvature along its mode. DFT relaxations from its two sides gave the structures before and after it. Those could stop at 0.05 eV/Å, so either may be a shelf and no true minimum.", "top_above_the_reactants_eV": {"rev-vdW-DF2": 0.21, "r²SCAN+rVV10": 0.31, "optB88-vdW": 0.27, "RPBE": 0.5, "range": "0.29 eV, 90% of their mean size (0.10 eV without RPBE)"}, "reaction_energy_eV": {"rev-vdW-DF2": -0.34, "r²SCAN+rVV10": -0.45, "optB88-vdW": -0.3, "RPBE": -0.16, "range": "0.29 eV, 93% of their mean size (0.15 eV without RPBE)", "signs": "agree"}, "rates": {"about": "By transition-state theory, at kT/h over the highest in free energy of the top and the two sides, with no tunnelling, diffusion or count of equivalent paths. Where two fragments meet, a constant is per site, and is to be multiplied by both coverages. The adsorbate's atoms vibrate harmonically on a rigid slab, with imaginary modes and those under 50 cm⁻¹ raised to that, which understates the entropy of what is loosely bound.", "°C": [200, 300, 400], "forward": {"rev-vdW-DF2_zero_point_change_to_the_top_eV": -0.02, "rev-vdW-DF2_prefactor_over_the_top_at_300_°C_per_s": "2.6e+12", "log10_rate_constant_per_s": {"rev-vdW-DF2": [10.4, 10.7, 11.0], "r²SCAN+rVV10": [9.3, 9.9, 10.3], "optB88-vdW": [9.8, 10.2, 10.6], "RPBE": [7.3, 8.2, 8.9], "range": [3.1, 2.5, 2.1], "range_without_RPBE": [1.1, 0.8, 0.7]}}, "backward": {"rev-vdW-DF2_zero_point_change_to_the_top_eV": -0.01, "rev-vdW-DF2_prefactor_over_the_top_at_300_°C_per_s": "5.5e+12", "log10_rate_constant_per_s": {"rev-vdW-DF2": [6.9, 8.0, 8.7], "r²SCAN+rVV10": [4.8, 6.2, 7.2], "optB88-vdW": [6.8, 7.8, 8.6], "RPBE": [5.8, 7.0, 7.9], "range": [2.1, 1.8, 1.5], "range_without_RPBE": [2.1, 1.8, 1.5]}}}, "in_rev-vdW-DF2": {"apart": {"SiH2I*": "Si to 1 Si", "I*": "I to 1 Si", "SiH2*": "Si to 1 Pt and 1 Si"}, "along_the_path": {"before": {"eV_against_the_top_on_the_structures_mesh": -0.02, "parting_Si1–I4_Å": 2.7, "bonded": "Si to 1 Pt; I to 1 Si"}, "top": {"eV_against_the_top_on_the_structures_mesh": 0.0, "parting_Si1–I4_Å": 2.94, "bonded": "Si to 1 Pt; I to 1 Si"}, "after": {"eV_against_the_top_on_the_structures_mesh": -0.48, "parting_Si1–I4_Å": 4.55, "bonded": "Si to 2 Pt; I to 1 Si"}}, "at_the_top": {"bonds_to_the_slab_Å": {"Si1–Pt(s)": [2.35], "I4–Si(s)": [2.62]}, "own_bonds_Å": {"Si1–H2": 1.5, "Si1–H3": 1.49, "Si1–I4": 2.94}, "bader_charge_e": 0.22, "bader_charges_e": {"Si1": 1.85, "H2": -0.63, "H3": -0.64, "I4": -0.36}, "work_function_eV": {"clean": 5.07, "with_it": 4.88}, "d_band_centre_of_the_bonded_atoms_when_clean_eV": -3.52, "largest_move_of_a_slab_atom_Å": 0.11, "wavenumbers_cm-1": "91i 37 45 104 120 315 461 521 572 881 2121 2158", "structure_Å": "Si1 0.00 0.00 1.28; H2 0.81 0.80 2.24; H3 -0.10 -1.42 1.73; I4 -2.61 0.51 2.52; Pt(s) -0.68 0.71 -0.86; Si(s) -2.98 0.48 -0.08"}}, "run_times": ["a search for a fragment's poses with the learned potential PET-MAD (100 atoms): 241 s on 16 vCPUs (AMD EPYC).", "a search for a step's saddles with the learned potential PET-MAD (100 atoms): 795 s on 16 vCPUs (AMD EPYC).", "rev-vdW-DF2 search for a saddle and its ends in our DFT code, with the learned potential PET-MAD choosing the steps, 2 runs (100 atoms): 330 to 1,164 s each on 16 vCPUs (AMD EPYC, Intel Xeon).", "rev-vdW-DF2 relaxation of a slab in our DFT code (96 atoms): 43 s on 16 vCPUs (AMD EPYC).", "rev-vdW-DF2 single point on a slab in our DFT code, with a search for lower electronic states, 3 runs (96 to 100 atoms): 25 to 376 s each on 16 vCPUs (AMD EPYC).", "r²SCAN+rVV10 single point on a slab in our DFT code, with a search for lower electronic states, 2 runs (96 to 100 atoms): 137 to 213 s each on 16 vCPUs (AMD EPYC, Intel Xeon).", "optB88-vdW single point on a slab in our DFT code, with a search for lower electronic states, 2 runs (96 to 100 atoms): 42 to 50 s each on 16 vCPUs (AMD EPYC).", "RPBE single point on a slab in our DFT code, with a search for lower electronic states, 2 runs (96 to 100 atoms): 25 to 31 s each on 16 vCPUs (AMD EPYC).", "searches for saddles and their ends with a learned potential, and not DFT (100 atoms): 12 s on one shared H100.", "rev-vdW-DF2 force constants of an adsorbate by finite differences in our DFT code (100 atoms): 966 s on 16 vCPUs (AMD EPYC)."]}